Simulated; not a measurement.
{"material": "amorphous SiO₂/largely crystalline HfO₂ with an oxide layer of 75% Ta and 25% Mg", "family": "dipole layers between amorphous silica and largely crystalline hafnia", "design": {"dopant": "Mg", "codopant": "Ta", "share": 75}, "added_cations_1e14_per_cm2": {"Mg": 1.81, "Ta": 5.44}, "method": "Learned potentials made this structure. NEP89 quenched the two films, and PET-MAD relaxed them, and then, with every mass set to 25 u, melted the middle of the stack at 5000 K, held it at 3200 K for 4.5 ps, cooled it to 1400 K in 9 ps and then to 100 K, and relaxed it. r²SCAN at 500 eV (PAW, Γ point, dipole correction) then relaxed it for up to 12 steps, towards 0.12 eV/Å. Atoms tagged 0 stayed where the potentials put them, and those tagged 2 moved as one body. The undoped stacks' and crystalline oxides' values were calculated beforehand in the DFT code, with the same PAW files. A threshold shift is the vacuum step of a blank, which is the same stack with a layer of HfO₂, less this stack's.", "check_against_measurements": "This method missed its check: for six elements, differences between mean shifts were 0.32 V off, where 0.25 was allowed and predicting no change gives 0.44. That supports a large change's direction, and not its size. The other quantities are unchecked.", "limits": "There is no silicon channel, gate metal or fixed charge, and the layer was put at the interface by hand. The potentials have no explicit long-range electrostatics. PET-MAD's energies favour large dipoles more than r²SCAN's do, so it probably exaggerates differences between layers. The slab's free faces can set its gap. The melt's height is fixed by an assumed volume for each oxide, which the added thickness mostly repeats.", "note": "This is one small glass. Its step scatters from glass to glass by 0.6 to 1.2 V, depending on the layer, so only the mean of many is a prediction. A state's shares are as the DFT code divides it among the atoms, and another division would give other shares.", "zero_of_the_shifts": "The blank only adds HfO₂ to HfO₂, which should shift nothing, yet its vacuum step lies 0.26 ± 0.05 V from that of the stack with no layer, for an unknown cause. So the zero of these shifts is unsure by about that much, and those from the blank were mostly more negative than the measured ones. This layer's mean shift is negative from the blank and positive from the stack with no layer, so the calculation doesn't show which way it moves a threshold.", "threshold_shift_of_all_cells_V": {"mean": -0.148, "standard_error": 0.067, "cells": 127, "mean_from_the_stack_with_no_layer": 0.116}, "r2SCAN": {"vacuum_step_hafnia_less_silica_eV": -0.022, "slab_gap_eV": 4.032, "highest_filled_state_shares": {"O": 0.95, "Si": 0.0, "Hf": 0.05, "Ta": 0.0, "Mg": 0.0}, "lowest_empty_state_shares": {"O": 0.33, "Si": 0.01, "Hf": 0.06, "Ta": 0.6, "Mg": 0.01}, "threshold_shift_V": -0.432, "largest_force_left_eV_per_angstrom": 0.096, "dopants": {"Mg": {"effective_coordination_number": 4.59, "oxygen_bond_angstrom": 2.04, "share_of_its_oxygens_on_Si": 0.3, "share_of_its_oxygens_on_Hf": 0.7}, "Ta": {"effective_coordination_number": 5.0, "oxygen_bond_angstrom": 1.944, "share_of_its_oxygens_on_Si": 0.21, "share_of_its_oxygens_on_Hf": 0.75}}, "Si_O_Si_bridges": 44, "oxygens_on_one_Si": 8, "O_O_bonds": 0}, "structure_from_the_learned_potentials": {"cell_angstrom": [10.5, 10.5, 30.0], "elements": "O O Si Si Si O O O Si O O Si O O Si O Si O Si Si O O O O O Si O Si O O O O Si O Si Si O O Si O O O O Si O O O O O O Si O O Si O O O O O O Si O Si O Si Si O O O Si Si O O O O O O O Hf O O Hf O Hf O Hf Hf O Hf O Hf Hf O O Hf O O O Hf O O O O O O Hf O O Hf O O Hf O O Hf O Hf O Hf O Hf Hf Hf O Hf O Hf O O O Hf O O O O O O O O O Hf O O Hf Ta O O O Ta O O O O Ta O O Mg O Mg O O O Ta Ta O O Ta O O", "tags": "1110001110011001101110100001111000000010001001111010111100111110101110002211112111212211122112112221222112211121111121111221221112121211221111121111111111111111111111111", "positions_angstrom": [[5.644, 8.833, 10.827], [8.794, 0.737, 11.119], [0.89, 6.107, 11.356], [5.177, 0.056, 7.181], [10.236, 8.836, 7.567], [8.065, 0.122, 8.88], [3.856, 2.959, 12.43], [1.182, 10.184, 11.045], [8.014, 1.065, 12.527], [1.141, 4.42, 7.961], [4.697, 5.555, 6.001], [2.23, 3.119, 12.108], [7.312, 10.206, 13.086], [2.021, 5.082, 5.596], [1.091, 3.98, 6.394], [1.48, 7.483, 12.002], [3.932, 8.319, 13.844], [6.965, 6.523, 7.144], [9.005, 9.986, 10.056], [4.851, 4.818, 9.801], [1.14, 6.289, 9.77], [5.476, 10.496, 8.744], [8.05, 6.779, 9.526], [4.266, 1.364, 6.782], [8.49, 2.088, 7.152], [3.159, 6.142, 6.126], [2.283, 10.496, 5.811], [4.979, 10.194, 10.229], [1.622, 4.71, 11.87], [2.06, 2.103, 10.796], [5.114, 6.266, 10.482], [9.384, 10.019, 6.771], [2.674, 8.983, 6.324], [4.204, 9.258, 6.902], [2.622, 1.268, 6.794], [8.585, 3.684, 6.808], [8.774, 4.814, 7.988], [2.877, 6.382, 7.714], [2.153, 0.646, 10.024], [6.706, 0.15, 6.575], [2.934, 7.616, 5.443], [1.292, 8.655, 7.156], [6.211, 3.277, 17.124], [8.154, 0.487, 7.302], [1.854, 2.555, 6.216], [8.732, 8.735, 11.066], [3.239, 4.663, 9.619], [8.978, 9.488, 15.096], [5.545, 3.648, 10.684], [9.471, 7.399, 7.374], [5.318, 2.474, 11.778], [7.084, 4.106, 6.217], [7.218, 6.858, 11.964], [10.261, 8.623, 14.68], [5.212, 0.996, 11.143], [3.085, 7.4, 14.872], [10.009, 3.853, 5.962], [5.543, 4.683, 8.364], [3.024, 9.302, 12.895], [9.754, 6.205, 11.506], [8.524, 7.141, 11.007], [8.52, 5.817, 16.284], [1.534, 9.121, 12.268], [2.164, 1.002, 8.354], [5.681, 7.353, 11.524], [2.068, 5.464, 8.777], [10.008, 7.091, 14.161], [3.38, 10.096, 10.128], [9.204, 1.586, 13.5], [8.352, 6.4, 8.007], [6.032, 5.204, 6.891], [10.206, 9.215, 9.148], [9.43, 3.506, 22.913], [1.924, 10.367, 22.294], [10.01, 1.968, 21.121], [4.96, 9.383, 14.59], [3.681, 2.334, 17.784], [6.775, 4.436, 14.5], [3.367, 8.767, 22.743], [8.529, 8.079, 18.263], [7.157, 7.494, 14.709], [10.445, 8.571, 18.023], [10.009, 8.85, 24.557], [6.05, 3.863, 21.739], [1.955, 1.772, 24.219], [3.136, 1.73, 22.556], [9.192, 1.973, 17.673], [5.009, 5.856, 21.726], [4.48, 0.356, 16.034], [4.184, 3.549, 22.709], [8.742, 1.587, 22.708], [0.685, 0.347, 20.603], [1.639, 3.786, 18.473], [6.866, 4.923, 23.453], [6.057, 10.451, 21.573], [0.381, 4.682, 15.47], [9.821, 7.2, 22.672], [7.268, 7.913, 24.484], [5.992, 6.787, 23.532], [2.146, 1.908, 20.8], [9.935, 10.342, 22.418], [1.56, 3.722, 22.419], [2.036, 8.818, 24.373], [6.826, 2.043, 21.954], [4.813, 7.367, 12.869], [0.682, 7.093, 24.133], [1.778, 6.982, 22.434], [5.32, 3.719, 19.945], [5.874, 7.029, 20.337], [10.299, 5.34, 20.812], [1.948, 5.197, 24.442], [5.432, 2.197, 18.783], [9.366, 4.258, 13.542], [2.159, 0.077, 18.838], [7.424, 9.922, 18.592], [2.07, 7.844, 18.509], [8.775, 5.41, 22.674], [6.724, 0.699, 15.587], [0.876, 3.557, 20.472], [6.985, 6.179, 18.944], [1.407, 6.953, 20.32], [3.079, 5.343, 22.733], [0.567, 3.555, 24.113], [3.063, 8.442, 20.79], [8.438, 8.71, 23.079], [9.951, 1.59, 24.401], [3.809, 9.323, 19.03], [0.067, 6.366, 18.405], [5.242, 0.222, 17.903], [7.435, 0.003, 23.077], [7.086, 6.941, 17.059], [9.971, 5.381, 24.454], [4.755, 0.878, 20.324], [5.452, 8.558, 22.295], [7.445, 7.134, 21.944], [0.257, 8.877, 20.04], [3.997, 6.933, 23.794], [4.363, 0.191, 22.981], [7.459, 1.511, 18.61], [8.584, 2.616, 15.793], [8.271, 5.81, 14.348], [5.784, 8.983, 19.738], [7.766, 4.633, 21.05], [0.743, 10.44, 24.007], [10.194, 2.921, 14.47], [9.393, 10.398, 17.808], [2.485, 0.638, 16.173], [7.821, 10.069, 20.544], [1.968, 1.659, 17.654], [4.389, 7.112, 18.868], [2.418, 5.271, 20.643], [0.6, 8.341, 16.055], [3.791, 8.939, 16.981], [7.104, 9.441, 14.855], [4.788, 2.119, 15.066], [2.16, 5.816, 16.758], [8.719, 5.346, 19.506], [0.503, 9.426, 13.479], [1.314, 6.461, 15.026], [1.317, 2.681, 13.393], [6.771, 2.239, 12.596], [0.356, 1.711, 18.926], [3.581, 7.056, 17.091], [0.499, 4.798, 17.377], [0.491, 2.376, 16.437], [5.21, 6.364, 16.526], [6.52, 2.809, 15.41], [9.474, 3.934, 18.308], [6.736, 8.927, 16.78]]}, "structure_after_r2SCAN": {"cell_angstrom": [10.5, 10.5, 30.0], "elements": "O O Si Si Si O O O Si O O Si O O Si O Si O Si Si O O O O O Si O Si O O O O Si O Si Si O O Si O O O O Si O O O O O O Si O O Si O O O O O O Si O Si O Si Si O O O Si Si O O O O O O O Hf O O Hf O Hf O Hf Hf O Hf O Hf Hf O O Hf O O O Hf O O O O O O Hf O O Hf O O Hf O O Hf O Hf O Hf O Hf Hf Hf O Hf O Hf O O O Hf O O O O O O O O O Hf O O Hf Ta O O O Ta O O O O Ta O O Mg O Mg O O O Ta Ta O O Ta O O", "tags": "1110001110011001101110100001111000000010001001111010111100111110101110002211112111212211122112112221222112211121111121111221221112121211221111121111111111111111111111111", "positions_angstrom": [[5.653, 8.933, 10.835], [8.834, 0.826, 11.076], [0.872, 6.21, 11.306], [5.177, 0.056, 7.181], [10.236, 8.836, 7.567], [8.065, 0.122, 8.88], [3.834, 3.053, 12.355], [1.127, 10.28, 10.956], [8.04, 1.223, 12.468], [1.141, 4.42, 7.961], [4.697, 5.555, 6.001], [2.209, 3.238, 12.068], [7.311, 10.375, 12.999], [2.021, 5.082, 5.596], [1.091, 3.98, 6.394], [1.426, 7.603, 11.95], [3.903, 8.499, 13.737], [6.965, 6.523, 7.144], [9.031, 10.038, 10.059], [4.855, 4.903, 9.795], [1.141, 6.35, 9.717], [5.476, 10.496, 8.744], [8.026, 6.819, 9.51], [4.266, 1.364, 6.782], [8.49, 2.088, 7.152], [3.159, 6.142, 6.126], [2.283, 10.496, 5.811], [4.985, 10.289, 10.245], [1.626, 4.833, 11.81], [2.023, 2.203, 10.764], [5.096, 6.381, 10.413], [9.384, 10.019, 6.771], [2.674, 8.983, 6.324], [4.204, 9.258, 6.902], [2.622, 1.268, 6.794], [8.585, 3.684, 6.808], [8.774, 4.814, 7.988], [2.877, 6.382, 7.714], [2.145, 0.74, 10.022], [6.706, 0.15, 6.575], [2.934, 7.616, 5.443], [1.292, 8.655, 7.156], [6.148, 3.622, 16.949], [8.154, 0.487, 7.302], [1.854, 2.555, 6.216], [8.719, 8.798, 11.064], [3.246, 4.694, 9.621], [8.916, 9.738, 15.043], [5.578, 3.788, 10.704], [9.471, 7.399, 7.374], [5.324, 2.592, 11.758], [7.084, 4.106, 6.217], [7.188, 6.937, 11.94], [10.173, 8.86, 14.587], [5.259, 1.128, 11.083], [3.03, 7.63, 14.779], [10.009, 3.853, 5.962], [5.543, 4.683, 8.364], [2.97, 9.449, 12.788], [9.743, 6.284, 11.447], [8.501, 7.207, 10.986], [8.375, 6.062, 16.242], [1.475, 9.243, 12.196], [2.164, 1.002, 8.354], [5.657, 7.442, 11.492], [2.068, 5.464, 8.777], [9.885, 7.342, 14.065], [3.388, 10.22, 10.175], [9.212, 1.787, 13.424], [8.352, 6.4, 8.007], [6.032, 5.204, 6.891], [10.206, 9.215, 9.148], [9.46, 3.916, 22.773], [1.954, 10.776, 22.155], [10.006, 2.361, 20.976], [4.924, 9.592, 14.423], [3.57, 2.863, 17.799], [6.694, 4.676, 14.311], [3.396, 9.177, 22.603], [8.486, 8.451, 18.084], [7.09, 7.739, 14.648], [10.405, 8.923, 17.896], [10.038, 9.26, 24.418], [6.089, 4.277, 21.588], [1.984, 2.182, 24.08], [3.165, 2.14, 22.417], [9.138, 2.312, 17.573], [5.031, 6.272, 21.599], [4.423, 0.6, 15.872], [4.214, 3.958, 22.569], [8.771, 1.997, 22.569], [0.69, 0.721, 20.479], [1.508, 4.185, 18.391], [6.895, 5.333, 23.314], [6.068, 10.912, 21.461], [0.256, 5.01, 15.344], [9.85, 7.61, 22.532], [7.297, 8.323, 24.344], [6.022, 7.197, 23.393], [2.129, 2.314, 20.66], [9.965, 10.752, 22.278], [1.589, 4.132, 22.28], [2.065, 9.228, 24.233], [6.873, 2.464, 21.835], [4.746, 7.467, 12.806], [0.711, 7.503, 23.993], [1.808, 7.392, 22.294], [5.428, 4.196, 19.764], [5.817, 7.527, 20.256], [10.33, 5.76, 20.678], [1.977, 5.607, 24.302], [5.367, 2.632, 18.666], [9.29, 4.479, 13.437], [2.148, 0.449, 18.732], [7.415, 10.266, 18.476], [2.046, 8.156, 18.371], [8.804, 5.82, 22.534], [6.643, 0.964, 15.45], [0.834, 3.921, 20.379], [6.96, 6.627, 18.912], [1.391, 7.299, 20.221], [3.108, 5.753, 22.594], [0.596, 3.965, 23.974], [3.104, 8.834, 20.65], [8.467, 9.12, 22.94], [9.98, 2.0, 24.261], [3.755, 9.653, 18.833], [-0.034, 6.731, 18.262], [5.033, 0.642, 17.764], [7.464, 0.413, 22.937], [6.965, 7.245, 16.997], [10.001, 5.791, 24.314], [4.808, 1.471, 20.297], [5.481, 8.968, 22.156], [7.465, 7.546, 21.804], [0.252, 9.258, 19.888], [4.026, 7.343, 23.655], [4.392, 0.601, 22.841], [7.381, 1.833, 18.437], [8.52, 2.894, 15.674], [8.188, 6.03, 14.302], [5.715, 9.48, 19.611], [7.833, 5.002, 20.93], [0.772, 10.85, 23.867], [10.137, 3.181, 14.392], [9.373, 10.751, 17.671], [2.478, 1.06, 16.094], [7.833, 10.417, 20.407], [1.942, 2.061, 17.577], [4.409, 7.547, 18.702], [2.465, 5.691, 20.502], [0.557, 8.589, 15.927], [3.689, 9.245, 16.779], [7.039, 9.674, 14.78], [4.72, 2.39, 14.924], [2.069, 6.108, 16.649], [8.701, 5.764, 19.384], [0.438, 9.616, 13.373], [1.244, 6.724, 14.906], [1.29, 2.865, 13.356], [6.78, 2.382, 12.561], [0.315, 2.05, 18.799], [3.49, 7.352, 16.954], [0.366, 5.148, 17.265], [0.433, 2.752, 16.346], [5.124, 6.623, 16.436], [6.445, 3.073, 15.266], [9.372, 4.268, 18.22], [6.585, 9.243, 16.695]]}, "run_times": ["melt and quench of 2 cells with the learned potential PET-MAD, 64 runs (169 atoms): 2,224 to 4,476 s each on 4 vCPUs (AMD EPYC, Intel Xeon).", "r²SCAN relaxation, 128 runs (169 atoms): 119 to 1,225 s each on 16 vCPUs (AMD EPYC, Intel Xeon).", "HSE06 single point, 4 runs (169 atoms): 440 to 830 s each on 16 vCPUs (AMD EPYC, Intel Xeon)."]}